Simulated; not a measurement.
{"formula": "Na2LiAlF6", "space_group": "P2_1/c", "property": "relaxed structure and formation energy", "method": {"name": "r²SCAN", "program": "dft", "known_error": "On oxides and halides in our tests, it missed measured formation enthalpies by 0.07 eV per atom and volumes by 1% on average. Its competing phases and elements may have used any of our builds. Put on one zero, their energies agreed within 0.13 meV per atom in nine of ten, but about one magnetic run in fifty ended in another state."}, "notes": ["A learned potential took the relaxation's first steps, and DFT finished it. No distortion of lower symmetry was looked for, except any that an order of spins or orbitals brings, so the crystal may be unstable against one.", "The hull is built from a list of measured and predicted phases of these elements, in the same method. Most of those were relaxed by a learned potential and then loosely by DFT, which in a few left the potential's cell as it was.", "A label such as F1 counts that element's sites, in the structure's order.", "The formation energy is relative to bcc Na, bcc Li, fcc Al and F₂ molecules.", "The gap of a halide in r²SCAN is typically 25 to 35% too narrow, by our tests."], "caution": "Some of these results are doubtful; see the notes after them.", "values": {"formation_energy_eV_per_atom": -3.437, "energy_above_hull_meV_per_atom": 0, "cohesive_energy_eV_per_atom": 4.7, "band_gap_eV": 8.56, "gap_is_direct": true, "least_direct_gap_eV": 8.56, "density_g_per_cm3": 3.11, "volume_Å3_per_atom": 10.34, "magnetic_order": "none", "dimensions_of_bonding": 3, "is_polar": false, "nearest_neighbours_Å": {"Al–F": 1.81, "Li–F": 2.0, "Na–F": 2.28}, "neighbours": {"Na": "8 F at 2.28 to 2.59 Å [2 more F at 3.00 to 3.07 Å]", "Li": "6 F (2 at 2.00, 2 at 2.02 and 2 at 2.03 Å) [LiF₆ octahedron]", "Al": "6 F at 1.81 Å [AlF₆ octahedron]", "F1": "1 Al at 1.81 Å, 1 Li at 2.02 Å and 3 Na (1 at 2.30, 1 at 2.51 and 1 at 2.58 Å)", "F2": "1 Al at 1.81 Å, 1 Li at 2.03 Å and 3 Na (1 at 2.30, 1 at 2.52 and 1 at 2.59 Å)", "F3": "1 Al at 1.81 Å, 1 Li at 2.00 Å and 2 Na at 2.28 and 2.35 Å"}, "shortest_distances_of_other_pairs_Å": {"Na–Li": 3.05, "Na–Al": 3.05, "Na–Na": 3.66, "Li–Al": 3.71}, "lowest_mixture_of_other_formulas": [{"formula": "Na3Li3Al2F12", "space_group": "Ia-3d", "share_of_atoms": 0.667, "formation_energy_eV_per_atom": -3.454, "structure_is_from": "the Materials Project"}, {"formula": "Na3AlF6", "space_group": "P2_1/c", "share_of_atoms": 0.333, "formation_energy_eV_per_atom": -3.403, "structure_is_from": "the Materials Project"}], "energy_above_that_mixture_meV_per_atom": 0}, "measured": ["Measured at 293 K: a = 5.286 Å, b = 5.360 Å, c = 9.177 Å and β = 125.17° (Kirik et al., Acta Crystallographica C, 2002; COD 2013037). The relaxed volume is 2.7% smaller. In the measured cell, the relaxed fractional coordinates put every atom within 0.07 Å of its measured place.", "Measured: volume 10.65 Å³/atom (diffraction)."], "structure": {"cell": {"a": 5.222, "b": 5.338, "c": 9.063, "beta": 125.05}, "sites": [["Na", "4e", 0.239, 0.0468, 0.7497], ["Li", "2a", 0, 0, 0], ["Al", "2d", 0.5, 0, 0.5], ["F", "4e", 0.1816, 0.1935, 0.4605], ["F", "4e", 0.2674, 0.7225, 0.457], ["F", "4e", 0.3432, 0.0217, 0.2636]], "relaxed_in": "r²SCAN", "before_relaxation": {"source": "a measured one from the Crystallography Open Database", "space_group": "P2_1/c", "cell": {"a": 5.286, "b": 5.36, "c": 9.177, "beta": 125.17}, "sites": [["Na", "4e", 0.2416, 0.0342, 0.7494], ["Li", "2a", 0, 0, 0], ["Al", "2d", 0.5, 0, 0.5], ["F", "4e", 0.1891, 0.1908, 0.4659], ["F", "4e", 0.2691, 0.727, 0.4632], ["F", "4e", 0.3405, 0.0191, 0.2672]]}}, "notes_on_the_results": {"notes": ["Through its 8 F, Na shares faces with 1 Li and 1 Al, edges with 4 Na, 2 Li and 2 Al, and corners with 6 Na, 1 Li and 1 Al. Through its 6 F, Li shares faces with 2 Na, edges with 4 Na, and corners with 2 Na and 6 Al. Through its 6 F, Al shares faces with 2 Na, edges with 4 Na, and corners with 2 Na and 6 Li.", "Learned potentials relaxed some other structures of this formula and put them higher, and DFT didn't calculate them, so one may still be lower. The nearest is in space group Fm-3m, and is estimated to lie about 25 meV per atom higher.", "The relaxed crystal is itself among the listed phases, one from the Materials Project, and the Materials Project or the COD lists a sample in its space group.", "No moments survive from a start with parallel spins.", "The band gap is direct, at Γ. The valence bands are as high at a point near k = (0.08, 0, 0.14), to within 0.01 eV. Here k is in the reciprocal axes of the conventional cell."]}, "run_times": {"relaxation_and_ground_state": ["r²SCAN single point (20 atoms, 48 k-points, spin-polarised): 15 s on 4 vCPUs (AMD EPYC).", "r²SCAN single point (20 atoms, 200 k-points): 9 s on 16 vCPUs (AMD EPYC).", "r²SCAN relaxation (20 atoms, 48 k-points, 5 steps): 6 s on 16 vCPUs (AMD EPYC).", "r²SCAN single point with band energies (20 atoms, 48 k-points, bands at 102 k-points): 6 s on 16 vCPUs (AMD EPYC).", "r²SCAN single point with band energies (20 atoms, 48 k-points, bands at 35 k-points): 13 s on 4 vCPUs (AMD EPYC).", "Together these used 7.5 vCPU-minutes."]}}